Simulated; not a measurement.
{"series": "Core levels after a step on hydroxylated wurtzite ZnO(10-10), with 3.0 terminal OH, 3.0 bridging OH and 3.0 H₂O per nm²: a precursor of Si binds at O–H and loses NMe₂ as HNMe₂", "what_changes": "the rest of the precursor", "about": "These values are gathered from the members' own records, and the series may have further members that aren't given here. A pair of members is compared in the methods that have both. The methods disagree on it if two put it in opposite orders, each by more than any stated margin, and it's otherwise too close to tell if one is within that margin. Signs are counted likewise. A percentage is null where the mean size is within the margin. Agreement between methods doesn't show that they're right.", "quantities": [{"quantity": "Si 2p3/2 binding energy from the clean face's vacuum level, in eV", "methods_and_checks": ["Plane-wave PAW DFT in VASP 6.6.1, as the difference of total energies with and without a core hole, corrected on a surface for the hole's periodic images. Each functional takes the same structure, which r²SCAN+rVV10 in our DFT code relaxed, mostly from a learned potential's proposal. Each element's binding energies are tied to one measured line, so the functionals' agreement on their size shows little, and it's their changes between members that test them. The runs have a frozen core, and on our test molecules r²SCAN's 2p shifts of Al, Si, P and S were on average 6 to 7% larger than all-electron PySCF's, by up to 0.6 eV, and some metals' were off by as large a share or more. A small shift whose initial- and final-state parts nearly cancel can be off by a larger one. A member with unlike atoms of an element gives the sort that its note names. Unless the quantity names an element, that atom can be of another element from one member to the next, as the one that binds comes first. Outside metals each face has its own zero, its vacuum level, so a change of binding energy between faces includes that of their potentials, and spectra wouldn't show it as it stands. Members can differ in their site and coverage, and their own records have the known errors."], "members": [{"member": "SiH(NMe₂)₃", "note": "2p3/2 of Si in C4H13N2Si, bonded to H and 2 N, and to O of the surface; its sort is unchecked against measurements", "r²SCAN": 105.73, "HSE06": 105.82, "PBEsol": 105.56}, {"member": "SiMe₃(NMe₂)", "note": "2p3/2 of Si in C3H9Si, bonded to 3 C, and to O of the surface; its sort is unchecked against measurements", "r²SCAN": 105.04, "HSE06": 105.12, "PBEsol": 104.96}], "agreement": {"margin": 0.1, "all methods": {"on_each_member's_sign": {"agree": 2, "disagree": 0}, "on_each_pair's_order": {"agree": 1, "disagree": 0}}, "HSE06 against r²SCAN": {"on_each_member's_sign": {"agree": 2, "disagree": 0}, "on_each_pair's_order": {"agree": 1, "disagree": 0}, "mean_difference": 0.085, "mean_absolute_difference_as_percent_of_the_mean_size": 0.1, "mean_absolute_difference_in_changes_between_members_as_percent_of_their_mean_size": 1.4}, "PBEsol against r²SCAN": {"on_each_member's_sign": {"agree": 2, "disagree": 0}, "on_each_pair's_order": {"agree": 1, "disagree": 0}, "mean_difference": -0.125, "mean_absolute_difference_as_percent_of_the_mean_size": 0.1, "mean_absolute_difference_in_changes_between_members_as_percent_of_their_mean_size": 13.0}}}, {"quantity": "C 1s binding energy from the clean face's vacuum level, in eV", "methods_and_checks": ["Plane-wave PAW DFT in VASP 6.6.1, as the difference of total energies with and without a core hole, corrected on a surface for the hole's periodic images. Each functional takes the same structure, which r²SCAN+rVV10 in our DFT code relaxed, mostly from a learned potential's proposal. Each element's binding energies are tied to one measured line, so the functionals' agreement on their size shows little, and it's their changes between members that test them. The runs have a frozen core, and on our test molecules r²SCAN's 2p shifts of Al, Si, P and S were on average 6 to 7% larger than all-electron PySCF's, by up to 0.6 eV, and some metals' were off by as large a share or more. A small shift whose initial- and final-state parts nearly cancel can be off by a larger one. A member with unlike atoms of an element gives the sort that its note names. Unless the quantity names an element, that atom can be of another element from one member to the next, as the one that binds comes first. Outside metals each face has its own zero, its vacuum level, so a change of binding energy between faces includes that of their potentials, and spectra wouldn't show it as it stands. Members can differ in their site and coverage, and their own records have the known errors."], "members": [{"member": "SiH(NMe₂)₃", "note": "1s of C in C4H13N2Si, bonded to 3 H and N; its sort is unchecked against measurements", "r²SCAN": 290.43, "HSE06": 290.51, "PBEsol": 290.3}, {"member": "SiMe₃(NMe₂)", "note": "1s of C in C3H9Si, bonded to 3 H and Si; its sort is unchecked against measurements", "r²SCAN": 288.63, "HSE06": 288.72, "PBEsol": 288.61}], "agreement": {"margin": 0.1, "all methods": {"on_each_member's_sign": {"agree": 2, "disagree": 0}, "on_each_pair's_order": {"agree": 1, "disagree": 0}}, "HSE06 against r²SCAN": {"on_each_member's_sign": {"agree": 2, "disagree": 0}, "on_each_pair's_order": {"agree": 1, "disagree": 0}, "mean_difference": 0.085, "mean_absolute_difference_as_percent_of_the_mean_size": 0.0, "mean_absolute_difference_in_changes_between_members_as_percent_of_their_mean_size": 0.6}, "PBEsol against r²SCAN": {"on_each_member's_sign": {"agree": 2, "disagree": 0}, "on_each_pair's_order": {"agree": 1, "disagree": 0}, "mean_difference": -0.075, "mean_absolute_difference_as_percent_of_the_mean_size": 0.0, "mean_absolute_difference_in_changes_between_members_as_percent_of_their_mean_size": 6.1}}}, {"quantity": "shift from the substrate's own line, of a surface atom that the species has changed, in eV", "methods_and_checks": ["Plane-wave PAW DFT in VASP 6.6.1, as the difference of total energies with and without a core hole, corrected on a surface for the hole's periodic images. Each functional takes the same structure, which r²SCAN+rVV10 in our DFT code relaxed, mostly from a learned potential's proposal. Each element's binding energies are tied to one measured line, so the functionals' agreement on their size shows little, and it's their changes between members that test them. The runs have a frozen core, and on our test molecules r²SCAN's 2p shifts of Al, Si, P and S were on average 6 to 7% larger than all-electron PySCF's, by up to 0.6 eV, and some metals' were off by as large a share or more. A small shift whose initial- and final-state parts nearly cancel can be off by a larger one. A member with unlike atoms of an element gives the sort that its note names. Unless the quantity names an element, that atom can be of another element from one member to the next, as the one that binds comes first. Outside metals each face has its own zero, its vacuum level, so a change of binding energy between faces includes that of their potentials, and spectra wouldn't show it as it stands. Members can differ in their site and coverage, and their own records have the known errors."], "members": [{"member": "SiH(NMe₂)₃", "note": "1s of surface O bonded to Zn, and to Si of the species; its sort is unchecked against measurements", "r²SCAN": 0.21, "HSE06": 0.19, "PBEsol": 0.14}, {"member": "SiMe₃(NMe₂)", "note": "1s of surface O bonded to Zn, and to Si of the species; its sort is unchecked against measurements", "r²SCAN": 0.15, "HSE06": 0.14, "PBEsol": 0.13}], "agreement": {"margin": 0.1, "all methods": {"on_each_member's_sign": {"agree": 2, "disagree": 0}, "on_each_pair's_order": {"agree": 0, "disagree": 0, "too_close_to_tell": 1}}, "HSE06 against r²SCAN": {"on_each_member's_sign": {"agree": 2, "disagree": 0}, "on_each_pair's_order": {"agree": 0, "disagree": 0, "too_close_to_tell": 1}, "mean_difference": -0.015, "mean_absolute_difference_as_percent_of_the_mean_size": 8.3, "mean_absolute_difference_in_changes_between_members_as_percent_of_their_mean_size": null}, "PBEsol against r²SCAN": {"on_each_member's_sign": {"agree": 2, "disagree": 0}, "on_each_pair's_order": {"agree": 0, "disagree": 0, "too_close_to_tell": 1}, "mean_difference": -0.045, "mean_absolute_difference_as_percent_of_the_mean_size": 25.0, "mean_absolute_difference_in_changes_between_members_as_percent_of_their_mean_size": null}}}]}